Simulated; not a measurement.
{"formula": "Sn", "space_group": "Fd-3m", "property": "core-level binding energy in X-ray photoemission", "of": {"line": "Sn 3d5/2"}, "method": {"name": "HSE06 without the valence electrons' spin–orbit coupling, with a core electron taken out of one atom in a supercell of 32 atoms, and the valence electrons relaxed (ΔSCF)", "program": "The DFT code for the core holes in HSE06, with its own PAW data, and the DFT code for the rest", "known_error": "In our tests without moments, this calculation in HSE06 put 15 measured lines of elements past Ti too low by 0.4 to 2.8 eV, so only differences between one element's crystals should be set against measurements. None of those tests took the electron out of a crystal that is treated as having no gap, as is done here."}, "notes": ["The energies are the calculation's own, with no measured line to set their scale. In the supercell, the DFT code's search for a lower state of the electrons was off. Satellites, vibrations and surfaces are left out."], "caution": "The crystal's structure or ground state is in some doubt; see the notes after the results.", "structure": {"origin_choice": 2, "cell": {"a": 6.566}, "sites": [["Sn", "8a", 0.125, 0.125, 0.125]], "relaxed_in": "r²SCAN", "starting_structure": "a measured one from the Crystallography Open Database"}, "values": {"binding_energy_from_the_fermi_level_eV": 482.45, "counted_from": "the Fermi level"}, "ground_state": {"method": "r²SCAN", "program": "dft", "energy_above_hull_meV_per_atom": 0, "magnetic_order": "none"}, "notes_on_the_results": {"notes": ["The same calculation in plain r²SCAN gives 485.03 eV. Part of that difference is the core's own, and alike in all of the element's crystals.", "In rigid bands the hole's electron would lie 0.52 eV above the Fermi level on average, so it was taken out of the supercell. The charged supercell's potential is aligned by the far atoms, with no other correction for its images. The crystal may not screen that charge fully, which would leave the energy a little too low. We haven't tested the supercell's size in HSE06.", "The DFT code warns that the energy may depend on the supercell's size.", "The remaining notes are on the crystal's structure and ground state.", "The ground state's bands, in r²SCAN, touch or overlap only slightly, and that functional can close a real gap."]}, "run_times": {"this_property": ["HSE06 single point (2 atoms, 432 k-points): 16 s on 16 vCPUs (AMD EPYC).", "r²SCAN single point (2 atoms, 432 k-points): 4 s on 4 vCPUs (AMD EPYC).", "HSE06 ΔSCF core-level binding energy from a ground state and a spin-polarised core-hole run (32 atoms, 3×3×3 k-mesh): 4.5 min on 16 vCPUs (Intel Xeon).", "r²SCAN ΔSCF core-level binding energy from a ground state and a spin-polarised core-hole run (32 atoms, 3×3×3 k-mesh): 37 s on 16 vCPUs (Intel Xeon).", "Together these used 87 vCPU-minutes."]}}